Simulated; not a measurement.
{"formula": "LuBiO4", "space_group": "P2/c", "property": "dielectric response", "method": {"name": "r²SCAN perturbation theory, at 0 K", "program": "dft", "known_error": "In our tests of r²SCAN on salts of Pb or Bi, without spin–orbit coupling, the static permittivity was typically 17% from the measured one and up to 68% (12 crystals), and no electronic permittivity under 10 was compared with a measurement."}, "notes": ["The indices and the reflectance, at normal incidence, hold well below the gap and above the vibrations, and the polarisability is by Clausius and Mossotti's relation. A single permittivity is a mean over directions, and the single index and the reflectance follow from the mean electronic permittivity. The principal indices are listed lowest first, and the birefringence is their spread.", "Tensors have x along a and y in the plane of a and b, and a Born tensor is that of the atom at its site's listed position, with a row for each direction of the field. An element's sites are numbered in the structure's order.", "The listed frequencies are harmonic, at Γ and transverse, with each degenerate set given once. Stability away from Γ wasn't calculated."], "caution": "Some of these results are doubtful; see the notes after them.", "structure": {"cell": {"a": 5.184, "b": 5.415, "c": 5.404, "beta": 92.38}, "sites": [["Lu", "2e", 0, 0.2413, 0.25], ["Bi", "2f", 0.5, 0.7318, 0.25], ["O", "4g", 0.2424, 0.0502, 0.5575], ["O", "4g", 0.2463, 0.4542, -0.0341]], "relaxed_in": "r²SCAN", "starting_structure": "a calculated one, made by putting other elements into a structure from the Materials Project or the Crystallography Open Database and relaxing it with the learned potential PET-OMat"}, "values": {"static_permittivity": 47.7, "electronic_permittivity": 6.19, "ionic_permittivity": 41.5, "refractive_index": 2.49, "principal_refractive_indices": [2.423, 2.432, 2.606], "birefringence": 0.183, "reflectance_below_the_gap": 0.182, "electronic_polarisability_Å3_per_formula_unit": 11.5, "static_permittivity_tensor": [[23.6, 0, -4.1], [0, 41.2, 0], [-4.1, 0, 78.4]], "electronic_permittivity_tensor": [[6.78, 0, 0.09], [0, 5.87, 0], [0.09, 0, 5.92]], "born_charges_e": [{"site": "Lu", "mean": 4.05, "tensor": [[4.57, 0, -0.01], [0, 3.77, 0], [0.12, 0, 3.81]]}, {"site": "Bi", "mean": 4.95, "tensor": [[4.15, 0, 0.1], [0, 5.32, 0], [0.05, 0, 5.38]]}, {"site": "O1", "mean": -2.24, "tensor": [[-2.22, -0.29, -0.25], [-0.36, -2.29, 0.04], [-0.27, 0.12, -2.2]]}, {"site": "O2", "mean": -2.26, "tensor": [[-2.15, 0.13, 0.21], [0.08, -2.25, -0.09], [0.18, -0.15, -2.39]]}], "infrared_active_frequencies_cm-1": [51, 74, 152, 167, 175, 195, 264, 271, 365, 374, 532, 532, 576, 580, 608], "permittivity_that_each_adds": [20.5, 7.79, 2.61, 2.63, 4.32, 0.46, 0.0, 0.02, 1.21, 1.12, 0.0, 0.57, 0.14, 0.19, 0.01], "other_optical_frequencies_cm-1": [81, 88, 118, 133, 157, 161, 226, 288, 293, 340, 368, 402, 424, 447, 600, 617, 626, 653], "highest_polar_longitudinal_frequency_cm-1": 628}, "ground_state": {"method": "r²SCAN", "program": "dft", "energy_above_hull_meV_per_atom": 0, "magnetic_order": "none"}, "notes_on_the_results": {"notes": ["The least direct gap is only 1.02 eV in r²SCAN, whose gaps are usually too narrow, and spin–orbit coupling is left out, so the electronic permittivity and the figures that follow from it may be far off.", "Of the 41.5 that the ions add to the mean permittivity, 20.5 comes from the vibration at 51 cm⁻¹ (kinetic energy 50% O, 35% Bi and 16% Lu), 7.79 from that at 74 cm⁻¹ (40% O, 38% Bi and 21% Lu) and 4.32 from that at 175 cm⁻¹ (76% O and 22% Lu). The polar vibrations' mean frequency, weighted by what each adds and taken over inverse squares, is 66 cm⁻¹.", "The lowest optical vibration's kinetic energy is 50% O, 35% Bi and 16% Lu, and the highest one's 97% O.", "The structure's symmetry forbids piezoelectricity.", "The remaining notes are on the crystal's structure and ground state.", "At its size, the gap in r²SCAN is typically 20 to 40% too narrow, by our tests, and can be under half the real one."]}, "run_times": {"this_property": ["r²SCAN DFPT Γ-point phonons, permittivity and Born charges with their ground state (12 atoms, 150 k-points, further k-points of its own for the field's response): 3.1 min on 16 vCPUs (Intel Xeon).", "r²SCAN DFPT Γ-point phonons with their ground state (12 atoms, 588 k-points): 7 s on one H100 GPU.", "Together these used 50 vCPU-minutes and 7 s of an H100."]}}